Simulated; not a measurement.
{"formula": "Sc4Se3S2", "space_group": "C2/m", "property": "band gap", "method": {"name": "HSE06, without phonons or spin–orbit coupling", "program": "dft", "known_error": "In our tests HSE06 closed several narrow gaps, of up to 0.3 eV, and an optical one of 0.75 eV. A zero can also be false where the real crystal has a lower symmetry."}, "notes": ["The calculation keeps the crystal's symmetry, so it could miss a gap that needs orbitals or charges to order, or atoms to pair."], "structure": {"cell": {"a": 12.704, "b": 3.807, "c": 9.387, "beta": 121.43}, "sites": [["Sc", "4i", 0.2068, 0, 0.3174], ["Sc", "4i", 0.4061, 0, 0.1097], ["Se", "2a", 0, 0, 0], ["Se", "4i", 0.196, 0, 0.7941], ["S", "4i", 0.3929, 0, 0.6085]], "relaxed_in": "r²SCAN", "starting_structure": "a calculated one from the Alexandria database"}, "values": {"band_gap_eV": 0.0}, "ground_state": {"method": "r²SCAN", "program": "dft", "energy_above_hull_meV_per_atom": 37, "band_gap_eV": 0.0, "magnetic_order": "none"}, "run_times": {"this_property": ["HSE06 single point with band energies (9 atoms, 108 k-points, bands at 10 k-points): 3.9 min on 16 vCPUs (AMD EPYC)."]}}